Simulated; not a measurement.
{"formula": "PbCdMnCl6", "space_group": "P-31c", "property": "electric field gradients and quadrupole couplings", "method": {"name": "r²SCAN+U+rVV10 (U = 1.7 eV on Mn)", "program": "dft", "known_error": "In our tests on 74 crystals, none a known magnet or with a U, 83 quadrupole couplings lay typically 10% from the measured ones, but small ones can be far off, and in four salts with nearly degenerate d orbitals Fe's Mössbauer splittings were mostly 1.6 to 3 times too large."}, "notes": ["The gradients are for atoms at rest. Vzz is the tensor's principal value of largest size. A coupling is the size of eQVzz/h, for the isotope's tabulated quadrupole moment Q (Stone, IAEA, INDC(NDS)-0833, 2021).", "Spin–orbit coupling is left out, which can move the gradients at and beside Pb. In our tests it moved some heavy elements' by next to nothing, and Bi's in Bi₂Se₃ by over half.", "We haven't compared a gradient at Pb with measurement, so the known error doesn't cover it.", "The gradients are those of the magnetic state, whose order, uneven filling of the orbitals or slight distortion can give a site a gradient or an asymmetry that the structure's symmetry forbids. Where it makes a site's atoms differ, the largest is given. An NQR line leaves out the hyperfine field of that order, which would split it.", "The remaining notes are on the crystal's structure and ground state.", "In our tests on five chlorides and bromides, the gap in r²SCAN with a U was up to 1.5 eV too narrow.", "With spin–orbit coupling a gap in r²SCAN+U+rVV10 is usually too narrow, so it needn't be nearer the real one than the gap without.", "r²SCAN+U+rVV10 can choose the wrong magnetic order, or give one to a crystal that really has none."], "structure": {"cell": {"a": 6.637, "c": 12.324}, "sites": [["Pb", "2b", 0, 0, 0], ["Cd", "2c", "1/3", "2/3", 0.25], ["Mn", "2d", "2/3", "1/3", 0.25], ["Cl", "12i", 0.0098, 0.3656, 0.6318]], "relaxed_in": "r²SCAN+U+rVV10 (U = 1.7 eV on Mn)", "starting_structure": "a calculated one from the Alexandria database"}, "values": {"sites": {"Pb": {"Vzz_1e21_V_per_m2": -0.185, "asymmetry": 0.0}, "Cd": {"Vzz_1e21_V_per_m2": 0.89, "asymmetry": 0.0}, "Mn": {"Vzz_1e21_V_per_m2": 0.039, "asymmetry": 0.0, "isotope": "55Mn", "quadrupole_coupling_size_MHz": 0.311, "highest_NQR_line_MHz": 0.093}, "Cl": {"Vzz_1e21_V_per_m2": -8.66, "asymmetry": 0.43, "Vzz_axis": "at 81° to its shortest bond (to Mn)", "isotope": "35Cl", "quadrupole_coupling_size_MHz": 17.1, "highest_NQR_line_MHz": 8.8}}}, "ground_state": {"method": "r²SCAN+U+rVV10", "program": "dft", "energy_above_hull_meV_per_atom": 23, "magnetic_order": "antiferromagnetic"}, "notes_on_the_results": {"notes": ["By Löwdin's projections, Cl's p orbital along the axis of Vzz holds 1.96 electrons, and the two across it 1.83 each on average. These counts move charge from anions to cations, so they compare only between sites with like neighbours, and to about 0.03 electron. In our tests an imbalance of under 0.2 electron followed the gradient poorly."]}, "run_times": {"this_property": ["r²SCAN+U+rVV10 single point with electric field gradients (18 atoms, 108 k-points, spin-polarised): 65 s on 16 vCPUs (Intel Xeon).", "r²SCAN+U+rVV10 single point (18 atoms, 108 k-points, spin-polarised): 62 s on 16 vCPUs (Intel Xeon).", "Together these used 34 vCPU-minutes."]}}